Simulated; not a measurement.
{"formula": "TlHg2InBr4", "space_group": "P1", "property": "refractive index and optical absorption", "method": {"name": "r²SCAN+rVV10 by independent particles, moved to HSE06's gap, without excitons, local fields, phonons or spin–orbit coupling", "program": "dft", "known_error": "In our tests on 54 crystals with direct gaps over 1.2 eV, it missed the refractive index measured below the gap by 3% on average, while Abbe numbers were about a quarter too high, and absorption near the edge was often only half the measured."}, "notes": ["Local fields would lower the index and the absorption most for light polarised perpendicular to its layers. In our tests on four layered semiconductors, that index less the one within the layers was 0.2 to 0.6 too high, so a large birefringence may be half the real one, and a small one many times too small or of the wrong sign. If p, d or f levels of Tl and Hg form a band edge, spin–orbit coupling mixes them, which can shrink the spread between polarisations.", "The onsets share the error of HSE06's gap. In our tests on 150 semiconductors to which it gave 1 to 4 eV, HSE06 missed the measured gap by 0.3 eV on average, and was up to about 1 eV too narrow in ionic ones.", "In our tests on five halides of Tl or Pb, HSE06's gap with the coupling was 0.4 to 1.0 eV narrower than the measured one.", "Coordinates of k are in the reciprocal axes of the conventional cell.", "The remaining notes are on the crystal's structure and ground state.", "Without spin–orbit coupling, the gap in r²SCAN+rVV10 of a halide of Tl or Pb is typically about 10% too narrow.", "With spin–orbit coupling a gap in r²SCAN+rVV10 is usually too narrow, so it needn't be nearer the real one than the gap without."], "caution": "Some of these results are doubtful; see the notes after them.", "structure": {"cell": {"a": 6.764, "b": 6.447, "c": 6.77, "alpha": 88.84, "beta": 98.7, "gamma": 113.58}, "sites": [["Tl", "1a", 0, 0, 0], ["Hg", "1a", 0.1728, 0.5286, 0.1751], ["Hg", "1a", 0.6833, 0.6655, 0.2776], ["In", "1a", 0.5467, 0.2675, 0.7203], ["Br", "1a", -0.1021, 0.3094, 0.6131], ["Br", "1a", 0.2079, -0.0149, 0.5125], ["Br", "1a", 0.55, 0.1221, 1.0733], ["Br", "1a", 0.5162, 0.6438, 0.7375]], "relaxed_in": "r²SCAN+rVV10", "starting_structure": "a calculated one from the Alexandria database"}, "values": {"refractive_index_at_long_wavelengths": 2.31, "electronic_permittivity": 5.36, "refractive_index_at_589_nm": 2.6, "refractive_index_at_589_nm_by_polarisation": {"at 9° from c": 2.38, "at 10° from b": 2.54, "nearly perpendicular to the bc plane": 2.85}, "birefringence_at_long_wavelengths": 0.221, "birefringence_at_589_nm": 0.477, "abbe_number": null, "onset_of_direct_absorption_at_1_per_μm_eV": 2.35, "onset_above_band_gap_eV": 0.17, "onset_of_direct_absorption_at_10_per_μm_eV": 2.58, "direct_absorption_at_589_nm_per_μm": 0, "efficiency_of_an_ideal_solar_cell_0.5_μm_thick_by_direct_absorption_percent": 13.9}, "ground_state": {"method": "r²SCAN+rVV10", "program": "dft", "energy_above_hull_meV_per_atom": 96, "magnetic_order": "none"}, "notes_on_the_results": {"notes": ["Every transition is moved up by 0.24 eV, which makes the least direct gap 2.35 eV, as in HSE06. The band gap in HSE06 is 2.18 eV, and without phonons nothing is absorbed between the two.", "The transition across r²SCAN+rVV10's least direct gap, at a point near k = (0.11, 0.22, 0.33), is allowed: its Kane energy 2|p|²/m is 1.54 eV, as a mean over polarisations.", "Some polarisation reaches 1 per μm at 2.35 eV, and at 2.61 eV all of them do, a spread of 0.26 eV. The first polarisation lies at 15° from a and the last at 12° from c, 85° apart.", "Up to 9 eV, the mean ε₂, smoothed by 0.1 eV, has 5 peaks, of which the lowest in energy and the most prominent are 3.1 at 2.8 eV, 5.4 at 4.0 eV, 5.7 at 4.7 eV and 6.0 at 6.0 eV.", "The mean index rises by 0.4185 from 656 to 486 nm, for an Abbe number of 3.8, which doesn't count, since the crystal absorbs at or near those wavelengths.", "Sunlight (AM1.5G) offers 10.9 mA/cm² above the band gap of 2.18 eV, of which a film 500 nm thick on a mirror, with no reflection at its front, absorbs 8.0 by direct transitions. With only the radiative loss of a perfect absorber with that gap, a film's efficiency would be 13.9%.", "Spin–orbit coupling, which is left out, narrows the least direct gap by 0.14 eV, and may move the onsets by as much.", "The remaining notes are on the crystal's structure and ground state.", "The crystal's relaxation moved far from the starting structure.", "Started from a learned potential's guess instead, DFT relaxes the crystal into another form, with space group P1 and 33.35 Å³ per atom, which is 4 meV per atom lower."]}, "run_times": {"this_property": ["HSE06 single point with band energies (8 atoms, 48 k-points, bands at 5 k-points): 31 s on 16 vCPUs (Intel Xeon).", "r²SCAN+rVV10 single point with independent-particle optics (8 atoms, 64 k-points, 94 bands, k·p interpolation between the k-points): 2.1 min on 4 vCPUs (Intel Xeon).", "r²SCAN+rVV10 single point with independent-particle optics (8 atoms, 64 k-points, 1 k-point for the optics, 17 empty bands): 93 s on 4 vCPUs (Intel Xeon).", "Together these used 23 vCPU-minutes."]}}